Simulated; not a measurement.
{"formula": "Sc2Fe5SnB2", "space_group": "P4/mbm", "property": "relaxed structure and formation energy", "method": {"name": "r²SCAN", "program": "dft", "known_error": "On magnetic metals in our tests, it missed measured formation enthalpies by 0.08 eV per atom and volumes by 2% on average. Its competing phases and elements may have used any of our builds. Put on one zero, their energies agreed within 0.13 meV per atom in nine of ten, but about one magnetic run in fifty ended in another state."}, "notes": ["A learned potential took the relaxation's first steps, and DFT finished it. No distortion of lower symmetry was looked for, except any that an order of spins or orbitals brings, so the crystal may be unstable against one.", "The values with spin–orbit coupling rest on a further run, with no atom moved and the spins started along c. All the others leave it out.", "The hull is built from a list of measured and predicted phases of these elements, in the same method. Most of those were relaxed by a learned potential and then loosely by DFT, which in a few left the potential's cell as it was.", "In our tests the cohesive energies of 22 transition metals missed by 0.4 eV per atom on average, and a compound carries its elements' errors in proportion.", "The states at the Fermi level are averaged over about 0.1 eV.", "A label such as Fe1 counts that element's sites, in the structure's order.", "Our list of phases has no other structure of this formula, so none was compared.", "r²SCAN puts the magnetic metals Cr, Fe and Co too low in energy beside many of their compounds, so one that has been made can seem unstable, most of all where that element is among its competing phases. In our tests, the formation energies of CoSb, Co₂P, Zr₂Co, HfCo₂, FeGe, FeSi and Cr₃Si lay about 0.1 to 0.2 eV per atom above measured ones, but those of Pt's alloys with Cr or Fe (CrPt₃, FePt, FePt₃ and Fe₃Pt) lay about as far below. r²SCAN puts grey tin, the reference for Sn, about 0.1 eV per atom too far below white tin, the metal (against the real difference in Mehl et al., arXiv:2010.07168). So a metal's formation energy can be about 0.1 eV too high for each Sn atom, as our fit to measured intermetallics also finds, with a wide scatter. That changes its energy above the hull only where elemental Sn is a competing phase.", "r²SCAN can give a metal moments that are too large, or that the real one lacks, and can choose the wrong order."], "caution": "Some of these results are doubtful; see the notes after them.", "values": {"formation_energy_eV_per_atom": -0.184, "energy_above_hull_meV_per_atom": 226, "cohesive_energy_eV_per_atom": 4.89, "band_gap_eV": 0.0, "states_at_fermi_level_per_eV_per_atom": 0.65, "unenhanced_sommerfeld_coefficient_mJ_per_K2_per_mol_of_atoms": 1.53, "density_g_per_cm3": 6.57, "volume_Å3_per_atom": 12.88, "magnetic_order": "antiferromagnetic", "kind_of_order_is_decided_in_this_method": false, "net_moment_μB_per_formula_unit": 0.0, "formation_energy_with_spin_orbit_eV_per_atom": -0.184, "band_gap_with_spin_orbit_eV": 0.0, "states_at_fermi_level_with_spin_orbit_per_eV_per_atom": 0.65, "dimensions_of_bonding": 3, "is_polar": false, "nearest_neighbours_Å": {"Fe–B": 2.14, "Sc–B": 2.6, "Fe–Sn": 2.73}, "neighbours": {"Sc": "3 B (1 at 2.60 and 2 at 2.67 Å), 10 Fe (2 at 2.77, 4 at 2.80 and 4 at 2.86 Å), 2 Sc at 3.25 Å and 2 Sn at 3.27 Å", "Fe1": "4 B at 2.18 Å, 4 Fe at 2.44 Å and 4 Sc at 2.77 Å", "Fe2": "2 B at 2.14 Å (99° apart), 2 Fe at 2.43 and 2.44 Å, 2 Sn at 2.73 Å and 4 Sc (2 at 2.80 and 2 at 2.86 Å)", "Sn": "8 Fe at 2.73 Å, 2 Sn at 3.25 Å and 4 Sc at 3.27 Å", "B": "6 Fe (4 at 2.14 and 2 at 2.18 Å) and 3 Sc (1 at 2.60 and 2 at 2.67 Å) [BFe₆Sc₃ tricapped trigonal prism]"}, "lowest_mixture_of_other_formulas": [{"formula": "Fe", "share_of_atoms": 0.5}, {"formula": "ScB2", "space_group": "P6/mmm", "share_of_atoms": 0.3, "formation_energy_eV_per_atom": -0.903, "structure_is_from": "the Materials Project"}, {"formula": "ScSn", "space_group": "I4_1/amd", "share_of_atoms": 0.2, "formation_energy_eV_per_atom": -0.695, "structure_is_by_analogy": true}], "energy_above_that_mixture_meV_per_atom": 226}, "structure": {"cell": {"a": 8.899, "c": 3.252}, "sites": [["Sc", "4g", 0.1784, 0.6784, 0], ["Fe", "2c", 0, 0.5, 0.5], ["Fe", "8j", 0.0713, 0.2356, 0.5], ["Sn", "2a", 0, 0, 0], ["B", "4g", 0.3851, 0.8851, 0]], "relaxed_in": "r²SCAN", "before_relaxation": {"source": "a calculated one from the Alexandria database", "space_group": "P4/mbm", "cell": {"a": 8.846, "c": 3.151}, "sites": [["Sc", "4g", 0.1766, 0.6766, 0], ["Fe", "2c", 0, 0.5, 0.5], ["Fe", "8j", 0.0693, 0.2317, 0.5], ["Sn", "2a", 0, 0, 0], ["B", "4g", 0.3815, 0.8815, 0]]}}, "notes_on_the_results": {"notes": ["The formation energy is relative to hcp Sc (ferromagnetic in r²SCAN, unlike the real metal; the moments lower that metal by about 40 meV per Sc atom), ferromagnetic bcc Fe, grey Sn and α-rhombohedral B.", "The magnetic order is undecided, since the lowest states are too close to rank with confidence."]}, "run_times": {"relaxation_and_ground_state": ["The learned potential PET-OMat, first guess at the structure, which DFT may not use (20 atoms): 9 s on 4 vCPUs (AMD EPYC).", "r²SCAN single point (20 atoms, 63 k-points, spin-polarised): 68 s on 4 vCPUs (Intel Xeon).", "r²SCAN single point, 2 runs (20 atoms, spin-polarised, light settings): 33 s (192 k-points) and 38 s (144 k-points) on 16 vCPUs (Intel Xeon).", "r²SCAN relaxation, 4 runs (spin-polarised): from 32 s (20 atoms, 144 k-points, 7 steps) to 3.0 min (40 atoms, 72 k-points, 7 steps) on 16 vCPUs (Intel Xeon), summing to 6.4 min.", "r²SCAN single point (20 atoms, 192 k-points, light settings): 23 s on 4 vCPUs (Intel Xeon).", "r²SCAN single point, 18 runs (spin-polarised): from 16 s (20 atoms, 192 k-points, light settings) to 2.2 min (40 atoms, 200 k-points) on 16 vCPUs (Intel Xeon), summing to 13 min.", "r²SCAN single point with band energies (40 atoms, 200 k-points, bands at 58 k-points, spin-polarised): 1.8 min on 16 vCPUs (Intel Xeon).", "r²SCAN single point with density of states (40 atoms, 54 k-points, 432-point k-mesh for the density of states, spin-polarised): 66 s on 16 vCPUs (Intel Xeon).", "r²SCAN+SOC single point with density of states (40 atoms, 54 k-points, 432-point k-mesh for the density of states): 5.0 min on 16 vCPUs (Intel Xeon).", "Together these used 7.7 vCPU-hours."]}}